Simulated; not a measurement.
{"formula": "Mg2PSe", "space_group": "Cm", "property": "relaxed structure and formation energy", "method": {"name": "r²SCAN", "program": "dft", "known_error": "On compounds other than oxides and halides in our tests, it missed measured formation enthalpies by 0.06 eV per atom and volumes by 1.6% on average. Its competing phases and elements may have used any of our builds. Put on one zero, their energies agreed within 0.13 meV per atom in nine of ten, but about one magnetic run in fifty ended in another state."}, "notes": ["A learned potential took the relaxation's first steps, and DFT finished it. No distortion of lower symmetry was looked for, except any that an order of spins or orbitals brings, so the crystal may be unstable against one.", "The hull is built from a list of measured and predicted phases of these elements, in the same method. Most of those were relaxed by a learned potential and then loosely by DFT, which in a few left the potential's cell as it was.", "A label such as Mg1 counts that element's sites, in the structure's order.", "The formation energy is relative to hcp Mg, black P (measured enthalpies usually start from red P or else from white P, which lies higher) and trigonal Se.", "Our list of phases has no other structure of this formula, so none was compared.", "The gap in r²SCAN is typically 20 to 30% too narrow, by our tests."], "structure": {"cell": {"a": 7.391, "b": 4.33, "c": 12.32, "beta": 101.31}, "sites": [["Mg", "2a", 0, 0, 0], ["Mg", "2a", 0.1681, 0, 0.557], ["Mg", "2a", 0.4213, 0, 0.2778], ["Mg", "2a", 0.6672, 0, 0.7694], ["P", "2a", 0.0212, 0, 0.792], ["P", "2a", 0.8497, 0, 0.6151], ["Se", "2a", 0.107, 0, 0.3409], ["Se", "2a", 0.3554, 0, 0.0629]], "relaxed_in": "r²SCAN", "before_relaxation": {"source": "a calculated one from the Alexandria database", "space_group": "P1", "cell": {"a": 4.308, "b": 4.321, "c": 12.389, "alpha": 80.23, "beta": 80.03, "gamma": 60.71}, "sites": [["Mg", "1a", 0, 0, 0], ["Mg", "1a", 0.1829, 0.1602, 0.4406], ["Mg", "1a", 0.4255, 0.4187, 0.7213], ["Mg", "1a", 0.6875, 0.6546, 0.2291], ["P", "1a", 0.0408, 0.01, 0.2072], ["P", "1a", 0.8653, 0.8399, 0.3837], ["Se", "1a", 0.1134, 0.1035, 0.6577], ["Se", "1a", 0.3555, 0.3559, 0.9369]]}}, "values": {"formation_energy_eV_per_atom": -0.99, "energy_above_hull_meV_per_atom": 105, "cohesive_energy_eV_per_atom": 3.32, "band_gap_eV": 1.53, "gap_is_direct": true, "least_direct_gap_eV": 1.53, "density_g_per_cm3": 2.72, "volume_Å3_per_atom": 24.17, "magnetic_order": "none", "dimensions_of_bonding": 3, "is_polar": true, "nearest_neighbours_Å": {"P–P": 2.3, "Mg–P": 2.46, "Mg–Se": 2.59}, "neighbours": {"Mg1": "3 Se (1 at 2.59 and 2 at 2.60 Å) and 1 P at 2.60 Å [MgSe₃P tetrahedron, angles 92 to 114°]", "Mg2": "3 P (2 at 2.57 and 1 at 2.59 Å) and 1 Se at 2.61 Å [MgP₃Se tetrahedron, angles 105 to 115°; 1 more P at 3.29 Å]", "Mg3": "4 Se (1 at 2.59 and 3 at 2.60 Å) [MgSe₄ tetrahedron, angles 107 to 113°]", "Mg4": "4 P (2 at 2.46, 1 at 2.54 and 1 at 2.58 Å) [MgP₄, with angles of 53, 113, 117 and 123°]", "P1 and P2": "1 P at 2.30 Å and 4 Mg at 2.46 to 2.60 Å", "Se1 and Se2": "4 Mg at 2.59 to 2.61 Å"}, "shortest_distances_of_other_pairs_Å": {"Mg–Mg": 3.37}, "lowest_mixture_of_other_formulas": [{"formula": "MgSe", "space_group": "P6_3mc", "share_of_atoms": 0.5, "formation_energy_eV_per_atom": -1.473, "structure_is_from": "the Materials Project"}, {"formula": "Mg3P2", "space_group": "Ia-3", "share_of_atoms": 0.375, "formation_energy_eV_per_atom": -0.824, "structure_is_from": "the Materials Project"}, {"formula": "MgP4", "space_group": "P2_1/c", "share_of_atoms": 0.125, "formation_energy_eV_per_atom": -0.399, "structure_is_from": "the Materials Project"}], "energy_above_that_mixture_meV_per_atom": 105}, "notes_on_the_results": {"notes": ["The crystal's relaxation began in space group P1 with 8 atoms in the primitive cell, and ended within 0.03 Å of the higher symmetry of space group Cm.", "Through its 0 to 4 P and 0 to 4 Se, each Mg shares corners with 12 Mg (Mg–P/Se–Mg 81 to 148°).", "The MgSe in the mixture lies 11 meV per atom below a measured form, which is in space group Fm-3m (COD 9008673).", "No moments survive from a start with parallel spins.", "The band gap is direct, at the zone-boundary point k = (0, 0, 0.5). The valence bands are as high at a point near k = (0.2, 0, −0.44), to within 0.01 eV. Here k is in the reciprocal axes of the conventional cell."]}, "run_times": {"relaxation_and_ground_state": ["The learned potential PET-MAD, first guess at the structure, which DFT may not use (8 atoms): 12 s on 4 vCPUs (Intel Xeon).", "r²SCAN single point (8 atoms, 60 k-points, spin-polarised): 26 s on 4 vCPUs (Intel Xeon).", "r²SCAN relaxation, 2 runs (8 atoms): 14 s (60 k-points, 8 steps) and 24 s (243 k-points, 5 steps) on 16 vCPUs (Intel Xeon).", "r²SCAN single point with band energies (8 atoms, 60 k-points, bands at 186 k-points): 9 s on 16 vCPUs (Intel Xeon).", "r²SCAN single point with band energies (8 atoms, 60 k-points, bands at 38 k-points): 17 s on 4 vCPUs (Intel Xeon).", "Together these used 16 vCPU-minutes."]}}